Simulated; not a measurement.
{"formula": "Pb7SnTe8", "space_group": "Fm-3m", "property": "orbital make-up of the electronic states", "method": {"name": "r²SCAN+rVV10, with Löwdin's projections of the states", "program": "our DFT code", "known_error": "In our tests on 61 crystals, our DFT code and VASP agreed within 0.05 eV on a centre and 1 point on a share nine times in ten, but another choice of orbitals often changes a share by 10 to 60% of itself, and typically moves a centre by 0.1 eV, or by 0.3 for an early metal's d and 0.7 for a metal's p."}, "notes": ["Our DFT code projects the states on free atoms' orbitals, made orthogonal by Löwdin's method, and our own script averages over energy, so counts and shares are approximate.", "A shell's centre is the mean energy of the middle 80% of its filled states, over all its element's atoms, and its marks are the means around their 10% and 90% points. Its count includes its share of the bonds, so a formally empty shell has one too.", "Energies are from the valence-band top, and states are counted down to −17 eV. A shell may have gaps between its marks, so its centre is a mean and needn't be a level. Weight in a distant band can pull a mark far out, and the centre too.", "The shares of the highest filled and the lowest empty state are means over any states that are degenerate with them. Those within 0.3 eV can differ, since a flatter band nearby can outweigh that state.", "The rest of the states lies in shells that aren't named, such as most elements' outer s, or in no orbital, as between the atoms.", "These states are calculated without spin–orbit coupling, which would split Pb 6p, Sn 5p and Te 5p, and could mix or swap the make-up of the band edges.", "The remaining notes are on the crystal's structure and ground state.", "Without spin–orbit coupling, the gap in r²SCAN+rVV10 of a compound of Pb, Bi or Po can be far wider than the real one, as it is in PbTe and Bi₂Te₃.", "With spin–orbit coupling a gap in r²SCAN+rVV10 is usually too narrow, so it needn't be nearer the real one than the gap without."], "structure": {"cell": {"a": 12.943}, "sites": [["Pb", "4a", 0, 0, 0], ["Pb", "24d", 0, 0.25, 0.25], ["Sn", "4b", 0.5, 0.5, 0.5], ["Te", "8c", 0.25, 0.25, 0.25], ["Te", "24e", 0.2527, 0, 0]], "relaxed_in": "r²SCAN+rVV10", "starting_structure": "an ordered model of a disordered alloy, made by putting other elements into a structure from the Materials Project or the Crystallography Open Database and relaxing it with the learned potential PET-OMat"}, "values": {"filled_shells": {"Pb 6s": {"electrons_per_atom": 1.9, "centre_eV": -8.01, "lower_mark_eV": -10.4, "upper_mark_eV": -2.6}, "Pb 6p": {"electrons_per_atom": 1.8, "centre_eV": null, "lower_mark_eV": null, "upper_mark_eV": -1.6}, "Sn 5s": {"electrons_per_atom": 1.9, "centre_eV": -6.2, "lower_mark_eV": -9.2, "upper_mark_eV": -0.9}, "Sn 5p": {"electrons_per_atom": 1.9, "centre_eV": null, "lower_mark_eV": null, "upper_mark_eV": -1.7}, "Te 5s": {"electrons_per_atom": 1.8, "centre_eV": -11.13, "lower_mark_eV": -12.1, "upper_mark_eV": -7.8}, "Te 5p": {"electrons_per_atom": 4.4, "centre_eV": -2.48, "lower_mark_eV": -5.6, "upper_mark_eV": -1.0}}, "shares_within_0.3_eV_of_the_valence_band_top_percent": {"Te 5p": 60, "Sn 5s": 16, "Pb 6s": 11, "Pb 6p": 6, "Sn 5p": 3, "Te 5s": 1, "the rest": 2}, "shares_within_0.3_eV_of_the_conduction_band_bottom_percent": {"Pb 6p": 58, "Te 5s": 17, "Sn 5p": 17, "Te 5p": 4, "the rest": 4}, "shares_of_the_highest_filled_state_percent": {"Te 5p": 66, "Sn 5s": 20, "Pb 6s": 11, "the rest": 2}, "shares_of_the_lowest_empty_state_percent": {"Pb 6p": 56, "Te 5s": 22, "Sn 5p": 18, "the rest": 4}}, "ground_state": {"method": "r²SCAN+rVV10", "program": "our DFT code", "energy_above_hull_meV_per_atom": 2, "magnetic_order": "none"}, "notes_on_the_results": {"notes": ["Part of Pb 6p lies far down, among the s bands, which pull its lower mark down to −10.7 eV, and can pull its centre too, which comes out at −3.73 eV, so neither is given as a value.", "Part of Sn 5p lies far down, among the s bands, which pull its lower mark down to −10.3 eV, and can pull its centre too, which comes out at −3.74 eV, so neither is given as a value."]}, "run_times": {"this_property": ["Our DFT code, r²SCAN+rVV10 single point with density of states (16 atoms, 4×4×4 k-mesh, 8×8×8 k-mesh for the density of states): 20 s on 16 vCPUs (AMD EPYC)."]}}